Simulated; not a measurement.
{"formula": "Mg12ZnIn3", "space_group": "P4/mmm", "property": "orbital make-up of the electronic states", "method": {"name": "r²SCAN, with Löwdin's projections of the states", "program": "our DFT code", "known_error": "In our tests on 61 crystals, our DFT code and VASP agreed within 0.05 eV on a centre and 1 point on a share nine times in ten, but another choice of orbitals often changes a share by 10 to 60% of itself, and typically moves a centre by 0.1 eV, or by 0.3 for an early metal's d and 0.7 for a metal's p."}, "notes": ["Our DFT code projects the states on free atoms' orbitals, made orthogonal by Löwdin's method, and our own script averages over energy, so counts and shares are approximate.", "A shell's centre is the mean energy of the middle 80% of its filled states, over all its element's atoms, and its marks are the means around their 10% and 90% points. Its count includes its share of the bonds, so a formally empty shell has one too.", "In our tests against measurement (in arXiv:1505.05245 and arXiv:2007.11150), r²SCAN put the d states of Zn and Cd 1.6 to 3.2 eV too high.", "Energies are from the Fermi level, and states are counted down to −17 eV. A shell may have gaps between its marks, so its centre is a mean and needn't be a level. Weight in a distant band can pull a mark far out, and the centre too.", "Densities of states are of both spins, and are converged to about 5%, except beside narrow peaks and in dips. Those at the Fermi level are averaged over about 0.1 eV, so beside a steep edge they take in its tail.", "These states are calculated without spin–orbit coupling, which would split In 5p."], "caution": "Some of these results are doubtful; see the notes after them.", "values": {"filled_shells": {"Zn 3d": {"electrons_per_atom": 10.0, "centre_eV": -7.38, "lower_mark_eV": -7.4, "upper_mark_eV": -7.3}, "In 5s": {"electrons_per_atom": 1.7, "centre_eV": -5.62, "lower_mark_eV": -7.7, "upper_mark_eV": -2.0}, "In 5p": {"electrons_per_atom": 3.6, "centre_eV": -2.5, "lower_mark_eV": -5.2, "upper_mark_eV": -0.5}}, "states_at_the_fermi_level_per_eV_per_atom": 0.35, "mean_states_per_eV_per_atom_in_ranges_from_the_fermi_level": {"−1.5 to 0 eV": 0.37, "−0.3 to 0 eV": 0.37, "0 to 0.3 eV": 0.36, "0 to 1.5 eV": 0.37}, "shares_at_the_fermi_level_percent": {"In 5p": 32, "In 5s": 3, "the rest": 65}, "states_at_the_fermi_level_per_eV_per_atom_of_its_element": {"Zn 3d": 0.005, "In 5s": 0.055, "In 5p": 0.6}}, "structure": {"cell": {"a": 4.436, "c": 17.576}, "sites": [["Mg", "1a", 0, 0, 0], ["Mg", "1b", 0, 0, 0.5], ["Mg", "2g", 0, 0, 0.245], ["Mg", "4i", 0, 0.5, 0.1173], ["Mg", "4i", 0, 0.5, 0.3726], ["Zn", "1c", 0.5, 0.5, 0], ["In", "1d", 0.5, 0.5, 0.5], ["In", "2h", 0.5, 0.5, 0.2449]], "relaxed_in": "r²SCAN", "starting_structure": "a calculated one from the Alexandria database"}, "ground_state": {"method": "r²SCAN", "program": "our DFT code", "energy_above_hull_meV_per_atom": 15, "magnetic_order": "none"}, "notes_on_the_results": {"notes": ["Within 1.5 eV of the Fermi level the density of states, per eV and atom and averaged over about 0.1 eV, is highest (0.42) at +1.15 eV. Within 1.5 eV of the Fermi level it is lowest (0.29) at the upper end of that range.", "The rest of the states lies in shells that aren't named, such as most elements' outer s, or in no orbital, as between the atoms. At the Fermi level it is so large that the named shells are a poor description. Most metals' empty p shells aren't projected on, so their neighbours' counts and shares take in part of that weight."]}, "run_times": {"this_property": ["Our DFT code, r²SCAN single point with density of states (16 atoms, 192 k-points, 900-point k-mesh for the density of states): 27 s on 16 vCPUs (AMD EPYC)."]}}